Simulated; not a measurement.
{"formula": "CeNi2Al3", "space_group": "P6/mmm", "property": "relaxed structure and ground state", "method": {"name": "BLYP", "program": "dft", "in_general": "The crystal is relaxed with density functional theory in a plane-wave PAW code, using BLYP, a GGA functional, with spin. DFT starts from a learned potential's guess (PET-MAD or PET-OMat) where that lies near the starting structure, and from the starting structure too where the guess goes far. A few collinear magnetic orders are tried wherever a moment survives, and the relaxation keeps the starting symmetry unless such an order lowers it. All this is at 0 K, for perfectly ordered crystals, without zero-point energy, spin–orbit coupling, a Hubbard U or long-range dispersion forces."}, "notes": ["Ce's 4f electrons are in the valence. Functionals often place such levels poorly, and we haven't tested BLYP on them."], "structure": {"cell": {"a": 5.384, "c": 4.068}, "sites": [["Ce", "1a", 0, 0, 0], ["Ni", "2c", "1/3", "2/3", 0], ["Al", "3g", 0.5, 0, 0.5]], "relaxed_in": "BLYP", "starting_structure": "a calculated one from the Materials Project", "before_relaxation": {"space_group": "P6/mmm", "cell": {"a": 5.25, "c": 4.016}, "sites": [["Ce", "1a", 0, 0, 0], ["Ni", "2c", "1/3", "2/3", 0], ["Al", "3g", 0.5, 0, 0.5]]}}, "values": {"volume_Å3_per_atom": 17.02, "density_g_per_cm3": 5.5, "formation_energy_eV_per_atom": -0.647, "band_gap_eV": 0.0, "magnetic_order": "antiferromagnetic", "net_spin_moment_μB_per_formula_unit": 0.0, "largest_atomic_spin_moment_μB": 0.42}, "notes_on_the_results": {"notes": ["Relaxed CeNi₂Al₃: space group P6/mmm, 6 atoms in the primitive cell, 17.02 Å³ per atom, 5.50 g/cm³", "Neighbours: Ce has 6 Ni at 3.11 Å and 12 Al at 3.37 Å. Ni has 6 Al at 2.56 Å, 3 Ce at 3.11 Å and 3 Ni at 3.11 Å. Al has 4 Ni at 2.56 Å, 4 Al at 2.69 Å and 4 Ce at 3.37 Å [icosahedron].", "Formation energy: −0.647 eV per atom, from fcc Ce (space group Fm-3m), ferromagnetic fcc Ni (space group Fm-3m) and fcc Al (space group Fm-3m).", "Magnetism: undecided, since the lowest states are too close to rank with confidence. One has a net moment of 0.4 μB per formula unit, and the results here are for another, which is antiferromagnetic, with no net moment. Spins are parallel out to 4.07 Å, and opposed in 2/3 of the Ce–Ce pairs at 5.38 Å and in 2/3 at 6.75 Å. The spins form alternating (100) layers, 4.7 Å apart. The moments within atomic spheres, whose radii are about 0.4 of each atom's shortest bond and so grow with it, are Ce ±0.42 μB. DFT often gives a metal weak moments that the real one lacks, so these may not be real.", "This is the lowest state found from five collinear starts. On the structure relaxed from parallel spins, rougher runs with fewer k-points give the states these energies in meV per Ce, by the share of Ce–Ce pairs that are opposed: this order (none at 4.06 Å and 2/3 at 5.38 Å), −1.8; all at 4.06 Å and none at 5.38 Å, 0.0; parallel, 0; no moments, +0.6. With each relaxed and with the full k-points, this state lies 0.7 meV per Ce below parallel spins. The list leaves out further states, from +1.3 up.", "Band gap (BLYP): none, so it is a metal. The density of states at the Fermi level, averaged over about 0.1 eV, is 1.07 per eV per atom."]}, "run_times": {"this_calculation": ["BLYP single point, 24 runs: from 2 s (6 atoms, 441 k-points, light settings) to 43 s (6 atoms, 441 k-points, spin-polarised, light settings) on 4 vCPUs (AMD EPYC), summing to 5.5 min.", "BLYP single point, 3 runs (12 atoms, spin-polarised): from 13 s (600 k-points) to 19 s (240 k-points, light settings) on 16 vCPUs (AMD EPYC), summing to 47 s.", "BLYP relaxation, 4 runs (6 atoms, 5 steps): from 17 s (972 k-points) to 30 s (441 k-points, spin-polarised) on 4 vCPUs (AMD EPYC), summing to 92 s.", "BLYP relaxation, 2 runs (12 atoms, 600 k-points, spin-polarised, 4 steps): 31 to 63 s each on 16 vCPUs (AMD EPYC).", "BLYP single point with band energies (12 atoms, 600 k-points, bands at 210 k-points, spin-polarised): 30 s on 16 vCPUs (AMD EPYC).", "Together these used 74 vCPU-minutes."]}}